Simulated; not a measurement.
{"formula": "Cs2RuBr2Cl4", "space_group": "I4/mmm", "property": "magnetocrystalline anisotropy and orbital moments", "method": {"name": "r²SCAN with spin–orbit coupling, in the projected form, by second variation, and then self-consistently", "program": "dft", "known_error": "Our tests hardly cover such a crystal, and so don't give its error. r²SCAN has no unique form for spins that can tilt. On 60 random magnets with small cells, in the DFT code but with older PAW data and coarser k-meshes, the spin–orbit part in its multicollinear form, which we trust less, differed from the projected form's by a median of 21%, and had the other sign for 6."}, "notes": ["These values belong to the calculated collinear order, which may well not be the real one, and another order would have others.", "In the calculated order, spins are opposed in half of the Ru–Ru pairs at 7.23 Å and in all at 7.35 Å. The real crystal's pattern can be another.", "With 4d and 5d ions we have set three insulators against measurements, whose sizes are uncertain by a factor of two or three. For SrRu₂O₆ and NaOsO₃ r²SCAN gave the measured easy axis, but a smaller size, by up to about five times, or fifteen with canting left out. For (NH₄)₂ReF₆, with rubidium standing in for its ammonium, it gave about twice the size that a powder's susceptibility suggests, and the other sign.", "The anisotropy is for 0 K, and includes the dipolar energy. We haven't tested the orbital moments against measurements.", "The remaining notes are on the crystal's structure and ground state.", "Without a U, the gap in r²SCAN+rVV10 of a compound with moments on an open d shell can be several times too narrow.", "r²SCAN+rVV10 can choose the wrong magnetic order, or give one to a crystal that really has none."], "caution": "The crystal's structure or ground state is in some doubt; see the notes after the results.", "values": {"anisotropy_constant_MJ_per_m3": 0.77, "anisotropy_energy_meV_per_magnetic_atom": 1.3, "easy_axis": "c", "hard_axis": "b", "direction_is_clear_of_the_known_error": null, "orbital_moments_μB": {"spins along c": {"Ru": 0.14, "Br": 0.023, "Cl": 0.007}, "spins along a": {"Ru": 0.126, "Br": 0.0, "Cl": 0.009}}}, "structure": {"cell": {"a": 7.354, "c": 10.05}, "sites": [["Cs", "4d", 0, 0.5, 0.25], ["Ru", "2a", 0, 0, 0], ["Br", "4e", 0, 0, 0.2494], ["Cl", "8h", 0.2249, 0.2249, 0]], "relaxed_in": "r²SCAN+rVV10", "starting_structure": "a calculated one from the Alexandria database"}, "ground_state": {"method": "r²SCAN+rVV10", "program": "dft", "energy_above_hull_meV_per_atom": 1, "magnetic_order": "antiferromagnetic", "kind_of_order_is_decided_in_this_method": false}, "notes_on_the_results": {"notes": ["These values may be far off, even in sign, since it is an insulator whose Ru has 3 of one spin's d orbitals, and 1 of the other's, over 80% full. If its 4d or 5d ion has four d electrons, as its orbitals' occupations suggest, spin–orbit coupling may really cancel the moment.", "Spin–orbit coupling is added to the collinear state by second variation, and then self-consistently. In r²SCAN the spin moments within atomic spheres are Ru ±1.36, Cl ±0.05 μB. Without spin–orbit coupling, and on a rough k-mesh, the gap is about 0.5 eV. With the coupling, the narrowest in the self-consistent runs is 0.43 eV.", "The easiest direction comes out as c. Spins along a cost 1.30 meV per magnetic atom more, and along b, the hardest, 5.48. The barrier between the first two is K = 0.77 MJ/m³. The order has less symmetry than the crystal, and this is for the domain whose spins are reversed by the shortest step along [1 −1 1] and kept by that along [111].", "In meV per magnetic atom, the energy along a less that along c is made of +1.23 from spin–orbit coupling in second variation, +0.07 from making it self-consistent and +0.00 from the dipolar fields between the atoms (without a sample's shape). Half the change in each element's spin–orbit energy is Cs −0.02, Ru +0.65, Br +0.58, Cl −0.21. That splits what two elements cause together equally between them, and would add up to the first part if second order were exact.", "Orbital moments are means over a site's atoms, projected on orthogonalised (Löwdin) atomic orbitals, in second variation, and positive where parallel to the atom's spin.", "The dipolar part is summed over the spin density of the run without spin–orbit coupling. It leaves out each atom's field on itself, taking an atom to be all the points that lie nearest to it.", "In its projected form, r²SCAN sees the spin density only along the direction that is being tested, so a tilt of the spins away from that direction has no exchange field.", "The finest k-mesh has 240 points, with a smearing of 0.05 eV. The directions are compared by their free energies at that smearing. The PAW data and the cutoff, of 495 eV, are the defaults of the DFT code.", "The remaining notes are on the crystal's structure and ground state.", "The magnetic order is undecided, since the lowest states are too close to rank with confidence.", "The ground state leaves out spin–orbit coupling, which is strong on Ru, and can change or remove the moments, and with them the order and any gap."]}, "run_times": {"this_property": ["r²SCAN single point (18 atoms, 30 k-points, spin-polarised): 16 s on 16 vCPUs (Intel Xeon).", "NumPy and SciPy, dipolar sum over the spin density: 11 s on 16 vCPUs (Intel Xeon).", "r²SCAN single point with force-theorem magnetic anisotropy, continued from the converged state, 2 runs (18 atoms, 30 k-points, spin-polarised): 35 s and 2.0 min (240-point k-mesh for the non-self-consistent bands) on 16 vCPUs (Intel Xeon).", "r²SCAN+SOC single point, 4 runs (18 atoms, 240 k-points, non-collinear): 2.8 to 3.7 min each on 16 vCPUs (Intel Xeon), summing to 14 min.", "Together these used 4.4 vCPU-hours."]}}